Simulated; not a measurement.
{"formula": "Sr6Y2Al4O15", "space_group": "C2", "property": "elastic stiffness", "method": {"name": "r²SCAN, from the stresses under strains of about 1% with the atoms relaxed, at 0 K", "program": "dft", "known_error": "In our tests of r²SCAN on semiconductors and insulators without moments, the bulk modulus was typically 6% from the measured one (167 crystals), and the shear modulus 4%, mostly too high (57)."}, "notes": ["The constants are the independent ones, in Voigt's notation, with x along a and y in the plane of a and b.", "The first three moduli are a polycrystal's, as Hill's means of Reuss's and Voigt's bounds, and they give the sound speeds and the Debye temperature. The hydrostatic bulk modulus is a single crystal's, in the limit of zero pressure. The minimum conductivity is Cahill's estimate of what vibrations alone would carry in the same solid fully disordered, at high temperature, and isn't the crystal's.", "An elastically stable crystal can still have unstable vibrations.", "The remaining notes are on the crystal's structure and ground state.", "The gap in r²SCAN is typically 20 to 30% too narrow, by our tests."], "structure": {"cell": {"a": 17.579, "b": 5.732, "c": 7.698, "beta": 90.75}, "sites": [["Sr", "2a", 0, 0, 0], ["Sr", "2b", 0, 0.9354, 0.5], ["Sr", "4c", 0.1591, 0.5645, 0.9672], ["Sr", "4c", 0.1733, 0.5452, 0.5043], ["Y", "4c", 0.157, 0.0405, 0.2463], ["Al", "4c", 0.013, 0.5006, 0.2267], ["Al", "4c", 0.1907, 0.0522, 0.7561], ["O", "2a", 0, 0.5041, 0], ["O", "4c", 0.0432, 0.216, 0.272], ["O", "4c", 0.0706, 0.6139, 0.6918], ["O", "4c", 0.0883, 0.7041, 0.2589], ["O", "4c", 0.1371, 0.0327, 0.9482], ["O", "4c", 0.1591, 0.0401, 0.5372], ["O", "4c", 0.2399, 0.3199, 0.7668], ["O", "4c", 0.2394, 0.3292, 0.227]], "relaxed_in": "r²SCAN", "starting_structure": "a calculated one from the Materials Project"}, "values": {"bulk_modulus_GPa": 103, "shear_modulus_GPa": 58.9, "young_modulus_GPa": 148, "poisson_ratio": 0.26, "elastically_stable": true, "elastic_constants_GPa": {"C11": 171, "C12": 49.9, "C13": 80.7, "C22": 169, "C23": 63.2, "C33": 211, "C44": 55.5, "C55": 67.6, "C66": 54.5, "C15": -5.6, "C25": 3.8, "C35": -2.4, "C46": 3.7}, "density_g_per_cm3": 4.5, "hydrostatic_bulk_modulus_GPa": 102, "bulk_modulus_bounds_GPa": [102, 104], "shear_modulus_bounds_GPa": [58.3, 59.4], "universal_anisotropy_index": 0.11, "bulk_over_shear_modulus": 1.75, "young_moduli_along_x_y_z_GPa": [136, 145, 162], "linear_compressibilities_along_x_y_z_per_TPa": [3.66, 4.03, 2.14], "longitudinal_sound_speed_km_per_s": 6.35, "transverse_sound_speed_km_per_s": 3.62, "mean_sound_speed_km_per_s": 4.02, "debye_temperature_K": 492, "minimum_lattice_thermal_conductivity_W_per_m_K": 1.3}, "ground_state": {"method": "r²SCAN", "program": "dft", "energy_above_hull_meV_per_atom": 0, "magnetic_order": "none"}, "run_times": {"this_property": ["r²SCAN relaxation in a fixed cell for the elastic constants, 9 runs (27 atoms, 50 k-points): from 26 s (3 steps) to 49 s (5 steps) on 16 vCPUs (AMD EPYC), summing to 5.5 min."]}}